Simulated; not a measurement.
{"formula": "Sr2ZnRhO6", "space_group": "P2_1/c", "property": "magnetic ordering temperature, exchange couplings and magnons", "method": {"name": "r²SCAN linear response, with a classical Monte Carlo", "program": "The DFT code and UppASD 6.0.2", "known_error": "On insulators it came within a fifth of the measured ordering temperature for 10 of 16 in our first test, but within a quarter for only 3 of 11 in a second, where it gave 0.5 to 5 times the measured one."}, "notes": ["These values belong to the calculated collinear order, which may well not be the real one, and another order would have others.", "The spins are turned slightly, with all the electrons free to relax, and the energy is mapped on E = −Σ J e·e over pairs of unit vectors, so a positive J favours parallel spins.", "The response is on a k-mesh of 54 points, with 412 empty bands and a smearing of 0.05 eV.", "The model leaves out anisotropy, which can hold a collinear order against a small gain.", "The Curie–Weiss temperature is much rougher than an ordering temperature, and can have the wrong sign where couplings compete.", "A coupling's neighbours are the number of such pairs that an atom of its first site has, on average.", "With the same couplings, quantum spins S would have mean-field and Curie–Weiss temperatures (S + 1)/S times as large as these classical ones.", "An element's sites are numbered as they come in the structure.", "The remaining notes are on the crystal's structure and ground state.", "r²SCAN can choose the wrong magnetic order, or give one to a crystal that really has none."], "caution": "Some of these results are doubtful; see the notes after them.", "values": {"neel_temperature_K": null, "mean_field_temperature_K": null, "curie_weiss_temperature_K": -157, "model_keeps_the_order": false, "magnon_bandwidth_meV": null, "mean_spins_with_what_they_induce_μB": {"Rh": 2.9}, "chief_couplings": [{"pair": "Rh–Rh", "distance_Å": 5.57, "neighbours": 10, "spins": "60% opposed", "J_meV": {"from": -4.86, "to": -2.78}}, {"pair": "Rh–Rh", "distance_Å": 5.6, "neighbours": 2, "spins": "opposed", "J_meV": -2.11}, {"pair": "Rh–Rh", "distance_Å": 7.87, "neighbours": 2, "spins": "parallel", "J_meV": 0.49}, {"pair": "Rh–Rh", "distance_Å": 7.89, "neighbours": 4, "spins": "parallel", "J_meV": {"from": 0.33, "to": 0.53}}]}, "structure": {"cell": {"a": 5.596, "b": 5.562, "c": 9.65, "beta": 125.36}, "sites": [["Sr", "4e", 0.2528, 0.0212, 0.7498], ["Zn", "2a", 0, 0, 0], ["Rh", "2d", 0.5, 0, 0.5], ["O", "4e", 0.2047, 0.0048, 0.2582], ["O", "4e", 0.2622, 0.7168, 0.0281], ["O", "4e", 0.3124, 0.2314, 0.0275]], "relaxed_in": "r²SCAN", "starting_structure": "a calculated one from the Alexandria database"}, "ground_state": {"method": "r²SCAN", "program": "dft", "energy_above_hull_meV_per_atom": 0, "magnetic_order": "antiferromagnetic"}, "notes_on_the_results": {"notes": ["In this calculation it is an insulator. That is judged on a k-mesh, between whose points so narrow a gap may close. The moments on O1 (0.19 μB), O2 (0.19 μB) and O3 (0.18 μB) count as induced, and not as spins.", "All of one atom's couplings add up to: Rh +8.57 meV. In such a sum each counts as positive where it favours this order. The model fades them out between 7 and 14 Å, and each sum is of the faded ones, though the chief couplings are given whole. Pairs that the crystal's symmetry relates have different couplings in this order, which no Heisenberg model on a rigid lattice would give. The couplings are therefore averaged, and then add up to: Rh +15.5 meV. In the model, parallel spins lie 28 meV per spin above this order, with the structure held.", "Cooled in UppASD, the model ends in another collinear order, 2.2 meV per spin below this order. That gain is 21.8% of the cooled state's energy. In that state the Rh–Rh pairs at 5.57 Å that are parallel in this order have a mean cosine of −1.00, and the Rh–Rh pairs at 5.57 Å that are opposed in this order have a mean cosine of −0.33. That is for the averaged couplings. With those that were calculated, a small turn lowers this order's energy markedly, so a canted state or another order may lie lower.", "In a classical Monte Carlo (UppASD) the cooled state orders at 45 K, against 76 K in mean field. Since that state isn't the collinear order that was calculated, neither of its temperatures is given as a value. Couplings from small turns may not hold so far from the calculated order, so they suggest only that turning some spins would lower it.", "In our tests this response put near neighbours' couplings up to about 4 meV too far in favour of the order that it started from. With couplings as weak as these, that can decide whether the order is stable, and raise its temperature and its magnons' energies and speeds.", "The remaining notes are on the crystal's structure and ground state.", "Without a U, the gap in r²SCAN of a compound with moments on an open d shell can be several times too narrow.", "The ground state leaves out spin–orbit coupling, which is strong on Rh, and can change or remove the moments, and with them the order and any gap."]}, "run_times": {"this_property": ["r²SCAN single point (40 atoms, 32 k-points, spin-polarised, light settings): 16 s on 16 vCPUs (AMD EPYC).", "r²SCAN single point with exchange couplings (40 atoms, 54 k-points, spin-polarised): 18 min on 16 vCPUs (AMD EPYC).", "UppASD, classical Heisenberg Monte Carlo temperature scan with the model's ground state (4 spins and 172 couplings per cell, supercells of some thousands of spins): 34 s on 16 vCPUs (Intel Xeon).", "Together these used 5.0 vCPU-hours."]}}